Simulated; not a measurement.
{"formula": "V3WCr2", "space_group": "P4/mmm", "property": "optical response and colour of a metal", "method": {"name": "r²SCAN", "program": "dft", "known_error": "In our tests on 21 metals, its reflectance near 633 nm missed the measured one by 4 percentage points in the median, but by 19 to 28 in copper, TiN and AuAl₂, and in an earlier test by 38 in VN."}, "notes": ["The spectrum is that of independent particles, without local fields or spin–orbit coupling. The free electrons' damping isn't calculated, but taken as 0.1 eV. The transitions between bands are smeared by 0.1 eV, and their lifetimes, which would smooth peaks and dips, are left out.", "A reflectance is a flat surface's at normal incidence, and the colour is that of its mirror reflection in daylight. They and ε are means over polarisations. The film is free-standing and has that mean ε, and the sunlight is AM1.5G. The sphere is far smaller than the wavelength, and a value for a range is a mean over photon energy.", "These are the figures of the magnetic order that is given, and can change much with that order. The plasma energy and colour can be far off if the moments are false.", "The lowest plasmon is taken as the first energy at which ε₁ rises through zero with an ε₂ under 2, or under 5 if that zero is sharp. The strongest peak of energy loss can lie far higher. Over 8 eV ε₁ often grazes zero, so the plasmon can be many eV wide, and another zero could have counted. Its energy hasn't been tested against measurement.", "The remaining notes are on the crystal's structure and ground state.", "r²SCAN puts the magnetic metals Cr, Fe and Co too low in energy beside many of their compounds, so one that has been made can seem unstable, most of all where that element is among its competing phases.", "r²SCAN can give a metal moments that are too large, or that the real one lacks, and can choose the wrong order."], "structure": {"cell": {"a": 2.988, "c": 8.959}, "sites": [["V", "1a", 0, 0, 0], ["V", "2g", 0, 0, 0.3239], ["W", "1d", 0.5, 0.5, 0.5], ["Cr", "2h", 0.5, 0.5, 0.163]], "relaxed_in": "r²SCAN", "starting_structure": "a calculated one from the Alexandria database"}, "values": {"unscreened_plasma_energy_of_free_electrons_eV": 5.3, "least_unscreened_plasma_energy_over_polarisations_eV": 3.33, "polarisation_of_plasmon_and_onset": "across c", "lowest_plasmon_eV": 11.72, "interband_onset_eV": null, "reflectance_percent": {"450 nm": 57, "550 nm": 58, "633 nm": 57, "650 nm": 57}, "permittivity_at_633_nm": {"ε1": 7.7, "ε2": 30}, "interband_ε2": {"0.5 eV": 75, "0.75 eV": 33, "1 eV": 24, "1.25 eV": 19, "1.5 eV": 25, "2 eV": 29, "3 eV": 27, "5 eV": 12}, "colour_CIELAB": {"L*": 80, "a*": -1, "b*": 0, "C*": 1}, "sunlight_absorbed_by_an_opaque_piece_percent": 39, "daylight_through_a_10_nm_film_percent": 14, "width_of_hyperbolic_range_eV": 0.0, "absorption_of_a_small_sphere_in_water_um2_per_um3": {"400 to 700 nm": 8.5, "700 to 1350 nm": 4.9}, "mean_interband_ε2_from_800_to_2500_nm": 30}, "ground_state": {"method": "r²SCAN", "program": "dft", "energy_above_hull_meV_per_atom": 42, "magnetic_order": "antiferromagnetic"}, "notes_on_the_results": {"notes": ["The free electrons' plasma energy is 5.30 eV (6.1 across c and 3.3 along c). The plasmon is given for light polarised across c, where the crystal conducts best. That polarisation's ε₁ first rises through zero at 1.22 eV, but with an ε₂ of 19 that is too damped to count as a plasmon. The lowest zero that is sharp, or has little loss, is the plasmon at 11.72 eV.", "Up to 8 eV, the mean ε₂ of the transitions between bands has a local peak of 30 at 2.3 eV. For light polarised across c, the ε₂ of the transitions between bands is already over 1 at 0.3 eV, the lowest energy that is looked at, so no onset is given. A clear window, in which it stays under 1 just above the plasmon, is looked for only where the plasmon lies under 5 eV.", "At 633 nm, depending on the polarisation, it reflects 58% across c and 55% along c, a contrast of 3 points.", "Between 0.5 and 5 eV, a small sphere of it in water absorbs with its most prominent peak at 1.22 eV, where its cross-section for each volume is 6.2 μm² per μm³ and ε is 0.21 + 19i for the polarisation that absorbs most. By 5 eV that cross-section has risen further, to 33. The sphere's plasmon needs ε₁ near −3.5 and a small ε₂.", "From 3.11 eV to 3.37 eV, ε₁ is negative for one polarisation and positive for another, and that is the widest of several such stretches. But to count as hyperbolic it has to be larger in size than ε₂ in both, and no such range is 0.05 eV wide. Within that stretch it comes nearest at 3.19 eV, where ε is −2.3 + 28i across c and 2.0 + 27i along c."]}, "run_times": {"this_property": ["r²SCAN single point with independent-particle optics (12 atoms, 576 k-points, 288-point k-mesh for the optics, 195 bands, k·p interpolation between the k-points, spin-polarised): 94 s on 16 vCPUs (AMD EPYC)."]}}